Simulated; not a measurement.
{"formula": "Mg6Se5S", "space_group": "C2/m", "property": "point defect", "of": {"defect": "V on Mg's site", "site": ["Mg", "4i", 0.2573, 0, 0.7463]}, "method": {"name": "HSE06 supercell at one k-point, with the atoms held where r²SCAN left them after a search in PBEsol, and corrected for its size", "program": "VASP 6.6.1, with our DFT code for the band gap and the permittivities, and pydefect 0.10.1 for the correction", "known_error": "Twelve levels of V to Ni in five semiconductors, none an oxide or halide, lay 0.2 eV too near the valence band on average and up to 0.75."}, "notes": ["VASP then ran HSE06 on four of the defect's structures and on the perfect cell, with the atoms held. Those are the states that were stable in r²SCAN or might become so, with any other spin that lay lowest in PBEsol but that neither of the two could hold, and the hybrid hasn't tested any other charge. The valence-band top is the perfect cell's highest level, moved by r²SCAN's step from its k-point to the true top, and the gap of 2.8 eV is HSE06's by our DFT code.", "Where V has a partly filled d or f shell, its levels are less sure, since its structures and spins come from semilocal functionals, and a hybrid too can misplace such a shell.", "Only the nearest neighbours are listed, so longer bonds may be left out.", "The remaining notes are on the crystal's structure and ground state.", "The gap in r²SCAN is typically 20 to 30% too narrow, by our tests."], "caution": "Some of these results are doubtful; see the notes after them.", "values": {"host_band_gap_eV": 2.78, "stable_charges": [1, 0], "transition_levels": [{"charges": "+1/0", "above_valence_band_eV": 0.84, "below_conduction_band_eV": 1.94}]}, "structure": {"cell": {"a": 6.65, "b": 11.519, "c": 6.648, "beta": 109.47}, "sites": [["Mg", "4i", 0.2573, 0, 0.7463], ["Mg", "8j", 0.2447, 0.3375, 0.7469], ["Se", "2a", 0, 0, 0], ["Se", "4g", 0, 0.3331, 0], ["Se", "4h", 0, 0.1669, 0.5], ["S", "2d", 0, 0.5, 0.5]], "relaxed_in": "r²SCAN", "starting_structure": "a calculated one from the Alexandria database"}, "ground_state": {"method": "r²SCAN", "program": "our DFT code", "energy_above_hull_meV_per_atom": 16, "magnetic_order": "none"}, "notes_on_the_results": {"notes": ["Charges from +3 to −1 were calculated, in a supercell of 48 atoms whose images lie 10.2 Å apart. There, at one mean-value k-point, away from Γ, VASP relaxed 29 defect structures with PBEsol, and then, with r²SCAN, the best at each charge that the defect held. A relaxation stops, often at its first step in the second functional, once it is predicted to gain under 4 meV more in the first or 8 meV in the second, and that gain is counted. One that runs out of steps may have up to 50 meV left. The size correction (after Kumagai and Oba) uses a static permittivity of 17.1 to 17.2 by axis. Of two sites it is on the one that is lowest at a charge of +3, by 0.10 eV in PBEsol. Its other charges were started only there, and on another site its levels may differ.", "As the Fermi level rises through the gap, the defect's charge goes from +1 to 0. (+1/0) lies 0.84 eV above the valence-band top and 1.94 eV below the conduction-band bottom. No negative state was found to be stable in the gap.", "Counting from the valence-band top, the study from r²SCAN's energies, in the same gap, has (+2/+1) at 0.16 eV; (+1/0) at 1.01 eV.", "At a charge of +1, with two unpaired electrons and 93% of the atoms' spin on one V, it has 1 S at 2.58 Å and 5 Se at 2.61 to 2.67 Å, where Mg had 1 S at 2.65 Å and 5 Se at 2.71 to 2.77 Å. At a charge of 0, with three unpaired electrons and 97% of the atoms' spin on one V, it has 1 S at 2.62 Å and 5 Se at 2.69 to 2.72 Å, where Mg had 1 S at 2.65 Å and 5 Se at 2.71 to 2.77 Å.", "HSE06 often makes so wide a gap too narrow, by a few tenths of an eV or, in the widest, by over 2 eV, so levels may lie further from one edge or both than is given, and one just inside the true gap may be missed."]}, "run_times": {"this_property": ["Our DFT code, r²SCAN single point (12 atoms, 36 k-points): 6 s on 4 vCPUs (AMD EPYC).", "Our DFT code, HSE06 single point with band energies (12 atoms, 36 k-points, bands at 2 k-points): 66 s on 16 vCPUs (AMD EPYC).", "Our DFT code, r²SCAN single point with band energies (12 atoms, 100 k-points, bands at 4 k-points): 13 s on 4 vCPUs (AMD EPYC).", "Our DFT code, r²SCAN DFPT Γ-point phonons, permittivity and Born charges with their ground state (12 atoms, 4×4×4 k-mesh, further k-points of its own for the field's response): 51 s on 16 vCPUs (AMD EPYC).", "pydefect, finite-size charge corrections, 32 runs: 2 to 3 s each on 4 vCPUs, summing to 65 s.", "Its runs, timed or not, include those on the perfect crystal, and the semilocal search for the defect's structures."]}}